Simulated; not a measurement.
{"material": "amorphous Si₀.₉Hf₀.₁O₂ on monolayer WS₂", "family": "amorphous insulators on monolayer channels", "design": {"channel": "WS2", "host": "Si", "guest": "Hf", "share": 0.1, "nitrogen": 0}, "what": "one periodic stack of amorphous Si₀.₉Hf₀.₁O₂ and monolayer WS₂, with two interfaces", "formula": "Hf4W12H8O86S24Si37", "method": "A stack is periodic, with one perfect trigonal prismatic sheet of 12 formula units between the two faces of a film of the insulator. The film was melted and quenched alone by the learned potential PET-MAD, with every mass set to 25 u, and four hydrogens on each face, which extra anions balance (two H₂O in an oxide). Restraints kept it within 21 Å, the anions apart, and each hydrogen on an anion near its face. That potential, with D3's dispersion, laid the sheet on the film and set the stack's height. Then r²SCAN+rVV10 relaxed its atoms for up to about eight steps at Γ, and r²SCAN at one other k-point lined up the sheet and the film's middle by the potentials at their atoms. The insulator's edges are medians over 6 cells of the glass alone, which PET-MAD quenched and r²SCAN relaxed. They are from PBE0 with 1/ε∞ of exact exchange, in one snapshot of PET-MAD's zero-point and 300 K vibrations. The sheet is cut from the 2H crystal, as r²SCAN+rVV10 relaxes that. Its edges are the free sheet's in HSE06, each moved as spin–orbit coupling moves r²SCAN's. The code is our DFT code, but for the crystal, the spin–orbit shifts and the glass's ε∞, which are VASP's.", "check_against_measurements": {"summary": "This method failed its check, against 20 barriers for holes by photoemission on MoS₂ and WS₂ of one or more layers. A change of insulator was 1.31 eV off (root mean square), where 0.5 was allowed and predicting no change gives 1.28. The values were 1.0 eV off, and the worst, one each of TiO₂ and ZnO, 2.5 eV. Three changes of channel on silica were 0.95 eV off, against 0.57. Six conduction edges by internal photoemission were from 0.4 eV too low to 1.4 eV too high. These figures are from before hydrogen was tethered to the anions in the melt. The channel's gap, which the barrier for electrons subtracts, is unchecked, as are the density, the permittivity and the bonds.", "properties": {}}, "caveats": ["The barriers rest on the dipoles of the film's faces, which the potential and the assumed amount of hydrogen set, and the standard errors leave that out. The potential feels no long-range field, and nothing keeps a film unpolarised. So a stack's barriers are for the film's middle, between faces whose own can differ by 2 eV. An insulator that is grown on a sheet may meet it quite differently, and its screening of the sheet's gap isn't included.", "A stack has a gap if r²SCAN gives it over 0.3 eV at its one k-point. The others are averaged in, and the mean is unsound if they are the majority.", "By our own rule, a cell is partly crystallised if its cations' strongest Bragg peak is over half a perfect crystal's. Glassy ones have 0.15 to 0.4 of it, and some lie between.", "The hybrid's gaps of these glasses can miss those of real films by about 2 eV either way. Silica's is 9.9 eV against a measured 8.9 (Afanas'ev and Stesmans, 2000).", "The quick quench leaves defects in some films, such as molecules of water, or silicon with under four anions."], "against_photoemission": "This very pair wasn't compared. In the check's SiO₂ on monolayer WS₂, the barrier for holes is 0.97 eV above one group's measured value. In the check's SiO₂ on multilayer WS₂, the insulator's conduction edge over the channel's valence edge is 0.59 eV above one group's measured value, and the barrier for holes is 0.85 eV above one group's measured value. This design may miss by another amount.", "this_stack": {"electron_barrier_ev": 5.22, "hole_barrier_ev": 1.821, "r2scan_gap_at_one_k_point_ev": 0.099}, "mean_of_all_stacks": {"electron_barrier_ev": 2.865, "hole_barrier_ev": 4.177, "percent_with_a_gap": 87.5}, "partly_crystallised": false, "strongest_bragg_peak_of_the_cations": 0.192, "closest_pair_across_without_hydrogen": {"atoms": "S–Si", "angstrom": 2.28}, "hydrogens_on_no_anion": 0, "oxygens_with_two_or_more_hydrogens": 1, "silicons_with_under_four_anions": 1, "quench_ps": 13.8, "structure_from_learned_potential": {"lattice_angstrom": [[10.97, 0.0, 0.0], [-5.485, 9.5, 0.0], [0.0, 0.0, 27.404]], "sites_fractional": [["W", 0.1622, 0.6799, 0.057], ["S", 0.8286, 0.3478, 0.9994], ["S", 0.8269, 0.3457, 0.1136], ["W", 0.3284, 0.0129, 0.0565], ["S", 0.9957, 0.6803, 0.0007], ["S", 0.997, 0.6807, 0.1145], ["W", 0.1614, 0.1801, 0.0562], ["S", 0.8302, 0.8457, 0.9999], ["S", 0.8278, 0.8462, 0.1139], ["W", 0.328, 0.5131, 0.0561], ["S", 0.9939, 0.1797, 0.0003], ["S", 0.9951, 0.1795, 0.1137], ["W", 0.4956, 0.8471, 0.0549], ["S", 0.1607, 0.5129, 0.9996], ["S", 0.1626, 0.5134, 0.1137], ["W", 0.4935, 0.3451, 0.0566], ["S", 0.161, 0.0123, 0.0002], ["S", 0.1631, 0.0137, 0.1138], ["W", 0.6621, 0.6803, 0.0564], ["S", 0.3284, 0.3459, 0.9991], ["S", 0.3271, 0.3464, 0.113], ["W", 0.8279, 0.0122, 0.0565], ["S", 0.4955, 0.6784, 0.9986], ["S", 0.4947, 0.682, 0.112], ["W", 0.6613, 0.1791, 0.056], ["S", 0.326, 0.8456, 0.9988], ["S", 0.3295, 0.847, 0.113], ["W", 0.8278, 0.5121, 0.0568], ["S", 0.4941, 0.1799, 0.9992], ["S", 0.4949, 0.1793, 0.1134], ["W", 0.9957, 0.8466, 0.0575], ["S", 0.6609, 0.512, 0.0006], ["S", 0.6606, 0.5132, 0.1135], ["W", 0.994, 0.3464, 0.0569], ["S", 0.6632, 0.0138, 0.9985], ["S", 0.6602, 0.0119, 0.1128], ["Si", 0.1281, 0.7008, 0.3684], ["O", 0.1251, 0.6059, 0.8857], ["O", 0.0621, 0.5815, 0.4946], ["Si", 0.8491, 0.8132, 0.4737], ["O", 0.8683, 0.8827, 0.2916], ["O", 0.5641, 0.249, 0.4159], ["O", 0.6683, 0.4661, 0.5739], ["O", 0.5796, 0.1405, 0.328], ["Si", 0.2531, 0.4075, 0.7921], ["Si", 0.3478, 0.9297, 0.5223], ["O", 0.8721, 0.1121, 0.581], ["Si", 0.6357, 0.5793, 0.6772], ["O", 0.0509, 0.2979, 0.3642], ["O", 0.1252, 0.6788, 0.7901], ["O", 0.0363, 0.5375, 0.3813], ["Si", 0.0734, 0.9448, 0.3928], ["O", 0.8542, 0.5396, 0.7538], ["Si", 0.0, 0.5437, 0.7617], ["O", 0.5995, 0.7047, 0.6736], ["O", 0.5084, 0.445, 0.6493], ["O", 0.952, 0.6297, 0.5765], ["Si", 0.1168, 0.0648, 0.594], ["Si", 0.7029, 0.5054, 0.7759], ["Si", 0.7593, 0.0779, 0.8213], ["O", 0.4116, 0.0146, 0.6689], ["O", 0.1378, 0.4435, 0.6222], ["O", 0.1043, 0.1404, 0.6423], ["Si", 0.9805, 0.0981, 0.6825], ["O", 0.4499, 0.5286, 0.2056], ["Si", 0.586, 0.6695, 0.4089], ["Si", 0.0277, 0.1012, 0.7879], ["Si", 0.8467, 0.3221, 0.8339], ["Si", 0.6421, 0.2756, 0.3643], ["O", 0.0605, 0.164, 0.8975], ["O", 0.3846, 0.0833, 0.5027], ["O", 0.4199, 0.961, 0.5758], ["O", 0.8059, 0.3156, 0.3716], ["O", 0.5895, 0.3749, 0.3353], ["Si", 0.8338, 0.9569, 0.566], ["O", 0.9509, 0.9164, 0.4306], ["O", 0.165, 0.7, 0.311], ["Hf", 0.4477, 0.2599, 0.8437], ["O", 0.0559, 0.5267, 0.7101], ["O", 0.0252, 0.8962, 0.9099], ["O", 0.606, 0.9454, 0.6749], ["O", 0.4496, 0.4933, 0.3002], ["O", 0.2738, 0.4477, 0.735], ["O", 0.9263, 0.3505, 0.543], ["O", 0.6907, 0.8513, 0.5956], ["O", 0.4686, 0.2195, 0.603], ["O", 0.9775, 0.3445, 0.4482], ["O", 0.3043, 0.284, 0.358], ["Si", 0.7107, 0.8409, 0.3088], ["Si", 0.3841, 0.053, 0.6148], ["Si", 0.7368, 0.5145, 0.8768], ["Si", 0.5596, 0.9872, 0.3355], ["O", 0.3423, 0.7447, 0.6815], ["O", 0.7398, 0.2009, 0.7952], ["O", 0.9352, 0.2151, 0.6804], ["O", 0.529, 0.948, 0.3928], ["O", 0.8107, 0.9071, 0.5088], ["O", 0.279, 0.1433, 0.8909], ["Si", 0.4172, 0.8204, 0.4279], ["O", 0.4546, 0.9288, 0.7543], ["O", 0.2301, 0.0268, 0.4132], ["O", 0.8564, 0.1946, 0.8663], ["O", 0.4018, 0.4061, 0.5612], ["O", 0.6966, 0.9797, 0.3173], ["Si", 0.461, 0.6008, 0.2582], ["Si", 0.1164, 0.0344, 0.8805], ["Si", 0.1376, 0.2257, 0.3416], ["O", 0.8448, 0.942, 0.675], ["O", 0.0503, 0.795, 0.3714], ["O", 0.0336, 0.8536, 0.2212], ["Si", 0.8111, 0.5251, 0.6079], ["Si", 0.2124, 0.6546, 0.8341], ["Si", 0.2967, 0.754, 0.2752], ["O", 0.0987, 0.2661, 0.8019], ["O", 0.3462, 0.8081, 0.8414], ["O", 0.1833, 0.4183, 0.5138], ["O", 0.0637, 0.0547, 0.3527], ["O", 0.6636, 0.7542, 0.3593], ["O", 0.4314, 0.882, 0.3005], ["Hf", 0.2235, 0.539, 0.6827], ["O", 0.2534, 0.8054, 0.2253], ["O", 0.0891, 0.024, 0.8218], ["Si", 0.6852, 0.8651, 0.6547], ["O", 0.6095, 0.7455, 0.2645], ["O", 0.0546, 0.0851, 0.7321], ["O", 0.1799, 0.8299, 0.5269], ["O", 0.3601, 0.3628, 0.8144], ["O", 0.9654, 0.932, 0.5801], ["O", 0.3206, 0.3111, 0.4729], ["O", 0.1319, 0.2474, 0.2832], ["Hf", 0.3803, 0.1853, 0.4474], ["O", 0.266, 0.766, 0.4024], ["O", 0.1654, 0.176, 0.5486], ["O", 0.6335, 0.5551, 0.7349], ["O", 0.4146, 0.8665, 0.4833], ["O", 0.7833, 0.6117, 0.6516], ["O", 0.7008, 0.6982, 0.4494], ["Si", 0.4513, 0.906, 0.6956], ["Si", 0.9667, 0.3708, 0.3914], ["O", 0.8269, 0.6348, 0.9168], ["O", 0.9783, 0.422, 0.8007], ["Si", 0.4607, 0.9482, 0.8132], ["O", 0.2599, 0.5391, 0.8227], ["O", 0.8089, 0.414, 0.8693], ["Si", 0.0269, 0.6891, 0.5244], ["O", 0.5777, 0.4003, 0.8933], ["O", 0.3318, 0.6319, 0.2607], ["Si", 0.1532, 0.842, 0.1925], ["O", 0.825, 0.397, 0.6299], ["O", 0.508, 0.5043, 0.3956], ["O", 0.8581, 0.0251, 0.798], ["O", 0.606, 0.9528, 0.8335], ["O", 0.4477, 0.0799, 0.8305], ["O", 0.2206, 0.0052, 0.6062], ["O", 0.5998, 0.3465, 0.7917], ["O", 0.466, 0.7038, 0.4266], ["Si", 0.2647, 0.3317, 0.5254], ["Si", 0.0375, 0.4218, 0.5013], ["Si", 0.4659, 0.413, 0.3465], ["O", 0.9231, 0.7287, 0.4943], ["Si", 0.509, 0.3819, 0.5957], ["O", 0.7413, 0.5963, 0.8267], ["Hf", 0.9353, 0.3034, 0.6137], ["H", 0.9773, 0.8483, 0.2498], ["H", 0.5283, 0.5188, 0.1952], ["H", 0.1939, 0.2318, 0.2627], ["H", 0.9428, 0.9553, 0.3121], ["H", 0.0851, 0.6624, 0.8959], ["H", 0.8981, 0.7356, 0.9083], ["H", 0.9741, 0.1695, 0.886], ["H", 0.1407, 0.2545, 0.8888]]}, "structure_after_r2scan": {"lattice_angstrom": [[10.97, 0.0, 0.0], [-5.485, 9.5, 0.0], [0.0, 0.0, 27.404]], "sites_fractional": [["W", 0.1966, 0.6435, 0.0613], ["S", 0.8614, 0.3115, 0.0032], ["S", 0.8601, 0.3079, 0.1178], ["W", 0.3606, 0.9736, 0.0616], ["S", 0.0273, 0.6432, 0.0049], ["S", 0.0348, 0.6473, 0.1215], ["W", 0.1929, 0.1415, 0.0609], ["S", 0.8634, 0.8103, 0.0031], ["S", 0.8559, 0.8087, 0.1172], ["W", 0.3608, 0.4752, 0.0598], ["S", 0.03, 0.1435, 0.0034], ["S", 0.0265, 0.1425, 0.118], ["W", 0.5297, 0.8092, 0.0583], ["S", 0.1939, 0.477, 0.003], ["S", 0.1963, 0.4756, 0.118], ["W", 0.5257, 0.3066, 0.0606], ["S", 0.1922, 0.974, 0.0043], ["S", 0.1945, 0.9684, 0.1223], ["W", 0.6955, 0.6414, 0.0593], ["S", 0.3583, 0.3061, 0.003], ["S", 0.3604, 0.3093, 0.1174], ["W", 0.8623, 0.9763, 0.0599], ["S", 0.5282, 0.6403, 0.0014], ["S", 0.5299, 0.644, 0.1155], ["W", 0.6945, 0.1427, 0.0601], ["S", 0.3592, 0.809, 0.0026], ["S", 0.3682, 0.8084, 0.1172], ["W", 0.859, 0.4751, 0.0613], ["S", 0.5248, 0.1397, 0.0031], ["S", 0.5288, 0.1419, 0.118], ["W", 0.0261, 0.8096, 0.0616], ["S", 0.6939, 0.4716, 0.0032], ["S", 0.6914, 0.4749, 0.1179], ["W", 0.028, 0.3104, 0.0609], ["S", 0.6969, 0.9781, 0.0019], ["S", 0.6942, 0.9749, 0.1166], ["Si", 0.1166, 0.7075, 0.3642], ["O", 0.1235, 0.6132, 0.8861], ["O", 0.0536, 0.5904, 0.4942], ["Si", 0.839, 0.8219, 0.4727], ["O", 0.8545, 0.879, 0.2853], ["O", 0.544, 0.245, 0.4111], ["O", 0.6637, 0.4775, 0.5727], ["O", 0.5835, 0.1542, 0.3223], ["Si", 0.2492, 0.4238, 0.7898], ["Si", 0.3408, 0.9403, 0.5192], ["O", 0.8707, 0.1243, 0.58], ["Si", 0.6287, 0.588, 0.6764], ["O", 0.0345, 0.2936, 0.3634], ["O", 0.1181, 0.6951, 0.7916], ["O", 0.0346, 0.5408, 0.3722], ["Si", 0.0579, 0.946, 0.3914], ["O", 0.8507, 0.5586, 0.7544], ["Si", 0.9956, 0.5605, 0.7621], ["O", 0.5901, 0.7115, 0.6715], ["O", 0.5038, 0.4508, 0.6489], ["O", 0.9457, 0.643, 0.5753], ["Si", 0.1109, 0.0727, 0.5948], ["Si", 0.7, 0.5249, 0.7765], ["Si", 0.7509, 0.0961, 0.822], ["O", 0.4108, 0.0279, 0.6667], ["O", 0.1313, 0.4539, 0.6217], ["O", 0.0988, 0.1433, 0.6444], ["Si", 0.9741, 0.1041, 0.684], ["O", 0.4088, 0.5071, 0.2096], ["Si", 0.5775, 0.6768, 0.407], ["Si", 0.0196, 0.1185, 0.79], ["Si", 0.8383, 0.3392, 0.8336], ["Si", 0.632, 0.282, 0.3616], ["O", 0.0725, 0.2233, 0.8982], ["O", 0.3755, 0.0941, 0.5005], ["O", 0.4139, 0.97, 0.5727], ["O", 0.7959, 0.3264, 0.3722], ["O", 0.5759, 0.3806, 0.3331], ["Si", 0.8295, 0.9674, 0.5657], ["O", 0.9352, 0.9231, 0.4282], ["O", 0.1562, 0.7265, 0.3059], ["Hf", 0.4423, 0.2774, 0.8441], ["O", 0.0536, 0.5412, 0.7112], ["O", 0.0168, 0.9578, 0.9225], ["O", 0.602, 0.9556, 0.6762], ["O", 0.4254, 0.4977, 0.3038], ["O", 0.2725, 0.4626, 0.7326], ["O", 0.9186, 0.3572, 0.542], ["O", 0.6862, 0.866, 0.5957], ["O", 0.4645, 0.2284, 0.6], ["O", 0.9758, 0.361, 0.4463], ["O", 0.2921, 0.2847, 0.3599], ["Si", 0.6978, 0.8378, 0.3048], ["Si", 0.3799, 0.0621, 0.6125], ["Si", 0.7308, 0.5316, 0.8769], ["Si", 0.5516, 0.996, 0.3287], ["O", 0.3373, 0.7589, 0.6812], ["O", 0.7327, 0.2182, 0.7946], ["O", 0.9296, 0.2221, 0.6798], ["O", 0.514, 0.9529, 0.3853], ["O", 0.8053, 0.9175, 0.5085], ["O", 0.281, 0.1758, 0.8955], ["Si", 0.407, 0.8298, 0.4229], ["O", 0.4474, 0.9439, 0.7542], ["O", 0.213, 0.0269, 0.4132], ["O", 0.847, 0.2132, 0.867], ["O", 0.3972, 0.4164, 0.5603], ["O", 0.6828, 0.9769, 0.3113], ["Si", 0.4384, 0.5985, 0.2593], ["Si", 0.1155, 0.082, 0.8876], ["Si", 0.1258, 0.2259, 0.3412], ["O", 0.838, 0.9483, 0.6758], ["O", 0.0319, 0.7939, 0.3709], ["O", 0.984, 0.7888, 0.2101], ["Si", 0.8058, 0.5374, 0.6071], ["Si", 0.2077, 0.6688, 0.834], ["Si", 0.286, 0.7682, 0.2705], ["O", 0.0922, 0.2861, 0.7996], ["O", 0.3399, 0.8228, 0.8421], ["O", 0.1763, 0.4276, 0.514], ["O", 0.0517, 0.0537, 0.3494], ["O", 0.6558, 0.7552, 0.3561], ["O", 0.4239, 0.9028, 0.2907], ["Hf", 0.2189, 0.5539, 0.6819], ["O", 0.2399, 0.8078, 0.2172], ["O", 0.0803, 0.0521, 0.8294], ["Si", 0.6789, 0.874, 0.655], ["O", 0.5923, 0.7381, 0.2616], ["O", 0.0452, 0.0923, 0.7347], ["O", 0.173, 0.8404, 0.5241], ["O", 0.3526, 0.3764, 0.8138], ["O", 0.9595, 0.9407, 0.5801], ["O", 0.3077, 0.316, 0.4726], ["O", 0.1272, 0.2523, 0.2827], ["Hf", 0.3647, 0.1906, 0.445], ["O", 0.2541, 0.7711, 0.398], ["O", 0.1586, 0.1867, 0.5503], ["O", 0.6275, 0.5682, 0.7345], ["O", 0.4061, 0.8797, 0.478], ["O", 0.7771, 0.6231, 0.6507], ["O", 0.6894, 0.7082, 0.4488], ["Si", 0.4472, 0.92, 0.6956], ["Si", 0.9585, 0.3774, 0.3893], ["O", 0.8284, 0.6496, 0.9176], ["O", 0.9719, 0.4385, 0.8012], ["Si", 0.4517, 0.9635, 0.8133], ["O", 0.2583, 0.5568, 0.8201], ["O", 0.8047, 0.4331, 0.8698], ["Si", 0.0194, 0.7002, 0.5229], ["O", 0.5725, 0.4197, 0.894], ["O", 0.3164, 0.6409, 0.2605], ["Si", 0.1193, 0.8046, 0.1843], ["O", 0.8225, 0.4109, 0.6291], ["O", 0.4998, 0.5094, 0.3963], ["O", 0.85, 0.0433, 0.7989], ["O", 0.5977, 0.9714, 0.8343], ["O", 0.4356, 0.0942, 0.8303], ["O", 0.2158, 0.013, 0.6048], ["O", 0.5992, 0.3671, 0.7943], ["O", 0.4572, 0.7139, 0.4217], ["Si", 0.2574, 0.3401, 0.5258], ["Si", 0.0318, 0.4319, 0.5007], ["Si", 0.4526, 0.4166, 0.3477], ["O", 0.9154, 0.7384, 0.4921], ["Si", 0.5042, 0.3909, 0.5946], ["O", 0.7382, 0.6174, 0.8274], ["Hf", 0.93, 0.3139, 0.6141], ["H", 0.9525, 0.824, 0.2374], ["H", 0.4709, 0.4709, 0.2031], ["H", 0.2109, 0.2757, 0.2645], ["H", 0.9314, 0.9504, 0.3054], ["H", 0.0513, 0.6365, 0.8925], ["H", 0.8811, 0.7501, 0.9095], ["H", 0.9776, 0.2132, 0.8878], ["H", 0.1422, 0.307, 0.881]]}, "definitions": "The barrier for holes is the channel's valence edge less the insulator's, and that for electrons is the insulator's conduction edge less the channel's. By our own rule, the glass's valence edge passes over one filled level for every 20 anions, which in oxides usually puts it 0.2 to 0.7 eV under the highest, and with nitrogen can put it further. Its conduction edge passes over up to as many empty levels that are spread over fewer than ten atoms.", "run_times": ["r²SCAN and HSE06 on the channel in our DFT code, 2 runs (3 to 12 atoms): 22 to 28 s each on 16 vCPUs (AMD EPYC, Intel Xeon).", "melt, quench and vibrations of the glass with PET-MAD, 6 runs (114 atoms): 2,569 to 2,647 s each on 4 vCPUs (AMD EPYC).", "r²SCAN relaxation of the glass in our DFT code, 6 runs (114 atoms): 123 to 323 s each on 16 vCPUs (AMD EPYC, Intel Xeon).", "levels of the glass in our DFT code, once with HSE06 and twice with dielectric-dependent PBE0, 6 runs (114 atoms): 223 to 369 s each on 16 vCPUs (AMD EPYC, Intel Xeon).", "melt and quench of the film with PET-MAD, 16 runs (135 atoms): 1,842 to 2,416 s each on 4 vCPUs (AMD EPYC).", "relaxation of the sheet on the film with PET-MAD and D3, 16 runs (171 atoms): 439 to 982 s each on 4 vCPUs (AMD EPYC).", "r²SCAN+rVV10 relaxation of the stack in our DFT code, 16 runs (171 atoms): 60 to 138 s each on 16 vCPUs (AMD EPYC, Intel Xeon)."]}